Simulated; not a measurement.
{"material": "amorphous Ti₀.₇Mg₀.₃O₁.₇ on In₂AsP", "family": "amorphous insulators on silicon, germanium and other cubic channels", "design": {"channel": "In2AsP", "host": "Ti", "guest": "Mg", "share": 0.3, "nitrogen": 0}, "what": "one cell of amorphous Ti₀.₇Mg₀.₃O₁.₇", "formula": "Mg12Ti28O68", "method": "Quenched from the melt with the learned potential PET-MAD, which also gave the vibrations, and relaxed with its cell in r²SCAN (our DFT code). The gap with vibrations is from one snapshot, so its difference from the gap at rest is noisy. A gap is at Γ. It passes over one filled level for every 20 anions, and up to as many empty ones that are spread over fewer than ten atoms. The number of empty levels that are passed over is 2 in r²SCAN, 2 in HSE06, and in dielectric-dependent PBE0 2 at rest and 3 in the snapshot. So those four gaps may not all end on the same level. With 2 empty levels passed over in each, and the same filled ones, the gaps would be 3.32, 4.52, 5.33 and 4.95 eV. Our DFT code is version 0.2.0, and VASP is version 6.6.1, in our patched build r10. PET-MAD gives forces in two ways, as the gradient of its energy and by a quicker direct prediction, which needn't agree with it. This cell was quenched with the gradient, and the glasses in the method's own check against measurements with the direct forces. The optical permittivity is from r²SCAN in VASP.", "check_against_measurements": {"summary": "This method failed its check, against internal photoemission from one group on 12 channels and photoemission from seven groups on silicon. Between channels, a change in the insulator's conduction edge over the channel's valence edge was 0.68 eV off (root mean square), where 0.5 was allowed and predicting no change gives 0.70. A change of insulator was 0.69 eV off for electrons, against 0.64, and 0.87 for holes, against 0.92. Without silica, both were about twice as far off as predicting no change. Against internal photoemission, the conduction edges of insulators other than silica lay 0.5 eV too low on silicon, on average, and 0.5 eV too high on germanium. Barriers for holes were 0.7 eV too high on average, and Al₂O₃'s and HfO₂'s on silicon 0.9 to 2.3 eV too high. Nine of the alloy channels weren't compared, SiGe among them. The channel's gap, which the barrier for electrons subtracts, is unchecked, as are the density, the permittivity and the bonds.", "properties": {}}, "caveats": ["By our own rule, a cell is partly crystallised if its cations' strongest Bragg peak is over half a perfect crystal's. Glassy ones have 0.15 to 0.4 of it, and some lie between.", "The hybrid's gaps of these glasses can miss those of real films by about 2 eV either way. Silica's is 9.9 eV against a measured 8.9 (Afanas'ev and Stesmans, 2000)."], "quench_ps": 13.8, "partly_crystallised": false, "density_g_cm3": 3.214, "optical_permittivity_zz": 3.944, "gap_ev": {"r2scan": 3.318, "hse06": 4.524, "dielectric_dependent_pbe0": 5.332, "dielectric_dependent_pbe0_with_vibrations": 5.123}, "cations": {"Mg": {"anions_around": 4.833, "median_bond_angstrom": 2.064}, "Ti": {"anions_around": 5.107, "median_bond_angstrom": 1.887}}, "largest_force_left_ev_angstrom": 0.043, "structure_from_learned_potential": {"lattice_angstrom": [[11.259, 0.0, 0.0], [0.0, 11.259, 0.0], [0.0, 0.0, 11.259]], "sites_fractional": [["O", 0.385, 0.7025, 0.9327], ["O", 0.2051, 0.6643, 0.6247], ["Mg", 0.2977, 0.4606, 0.3245], ["O", 0.9545, 0.0311, 0.2904], ["O", 0.4492, 0.774, 0.4627], ["O", 0.7086, 0.5791, 0.8423], ["O", 0.1158, 0.4367, 0.2696], ["O", 0.5915, 0.7317, 0.2367], ["O", 0.2838, 0.4991, 0.7825], ["Ti", 0.8866, 0.4604, 0.3852], ["O", 0.4546, 0.4782, 0.2299], ["Ti", 0.0537, 0.019, 0.1396], ["O", 0.7232, 0.4896, 0.3515], ["Ti", 0.41, 0.5716, 0.85], ["O", 0.9946, 0.7864, 0.2901], ["Ti", 0.755, 0.6807, 0.9538], ["O", 0.7122, 0.5563, 0.058], ["Ti", 0.124, 0.2657, 0.3049], ["Ti", 0.9509, 0.7692, 0.1359], ["O", 0.3036, 0.96, 0.9742], ["O", 0.1211, 0.9261, 0.6316], ["O", 0.0564, 0.2047, 0.174], ["Ti", 0.3429, 0.8898, 0.4162], ["Ti", 0.8776, 0.375, 0.6924], ["Ti", 0.1767, 0.7479, 0.275], ["Mg", 0.2092, 0.332, 0.7458], ["O", 0.5064, 0.4654, 0.9331], ["O", 0.6834, 0.6423, 0.5562], ["Ti", 0.3475, 0.5134, 0.6063], ["O", 0.9276, 0.6635, 0.9755], ["Ti", 0.9704, 0.7224, 0.8288], ["Ti", 0.6562, 0.1656, 0.1218], ["Ti", 0.6275, 0.8462, 0.1275], ["Mg", 0.4587, 0.3567, 0.0773], ["Mg", 0.001, 0.9054, 0.4245], ["O", 0.9885, 0.563, 0.4609], ["O", 0.5216, 0.146, 0.6809], ["O", 0.3461, 0.8616, 0.7511], ["O", 0.7824, 0.0343, 0.7476], ["Mg", 0.6813, 0.9019, 0.8094], ["O", 0.9539, 0.9124, 0.0678], ["O", 0.7696, 0.104, 0.4655], ["Ti", 0.0377, 0.5116, 0.1532], ["Mg", 0.817, 0.7346, 0.6255], ["O", 0.5227, 0.2187, 0.2178], ["O", 0.9284, 0.1852, 0.9211], ["O", 0.0993, 0.6648, 0.1356], ["Mg", 0.7277, 0.6147, 0.2243], ["Mg", 0.4615, 0.9766, 0.6701], ["O", 0.3061, 0.1053, 0.1542], ["Ti", 0.332, 0.9461, 0.1497], ["O", 0.5959, 0.3312, 0.4496], ["O", 0.8727, 0.2214, 0.6747], ["Ti", 0.201, 0.8132, 0.7044], ["O", 0.4279, 0.2251, 0.9683], ["O", 0.6445, 0.3409, 0.0761], ["O", 0.2563, 0.6253, 0.3306], ["O", 0.8174, 0.4339, 0.5523], ["Ti", 0.0553, 0.2499, 0.9989], ["Ti", 0.6701, 0.444, 0.9464], ["O", 0.682, 0.1496, 0.9469], ["O", 0.7804, 0.3557, 0.8345], ["O", 0.3315, 0.9888, 0.5432], ["O", 0.7742, 0.203, 0.225], ["O", 0.1815, 0.2783, 0.9108], ["O", 0.5943, 0.8455, 0.6574], ["Ti", 0.6438, 0.466, 0.5295], ["Mg", 0.5262, 0.1477, 0.8588], ["O", 0.8247, 0.79, 0.8045], ["O", 0.1765, 0.1471, 0.3997], ["O", 0.4578, 0.6275, 0.7035], ["O", 0.3366, 0.8026, 0.2484], ["O", 0.5216, 0.9737, 0.845], ["Ti", 0.3868, 0.168, 0.2988], ["O", 0.9001, 0.5429, 0.2336], ["Mg", 0.4409, 0.6575, 0.2892], ["Mg", 0.2808, 0.1402, 0.9802], ["O", 0.215, 0.469, 0.5156], ["Ti", 0.0858, 0.5496, 0.5881], ["O", 0.416, 0.1983, 0.453], ["Ti", 0.1714, 0.0743, 0.558], ["O", 0.4708, 0.5381, 0.499], ["O", 0.9963, 0.0752, 0.5198], ["O", 0.9504, 0.3036, 0.3762], ["O", 0.472, 0.8798, 0.081], ["Ti", 0.4164, 0.8681, 0.9141], ["O", 0.6012, 0.3925, 0.6589], ["O", 0.3709, 0.3552, 0.6402], ["Ti", 0.4969, 0.2667, 0.5787], ["O", 0.1667, 0.9084, 0.1725], ["O", 0.6593, 0.0045, 0.1533], ["O", 0.9651, 0.6419, 0.6877], ["O", 0.191, 0.1773, 0.6649], ["Ti", 0.5415, 0.7146, 0.5858], ["O", 0.1109, 0.7932, 0.838], ["O", 0.2842, 0.2985, 0.268], ["Mg", 0.5948, 0.3777, 0.2806], ["O", 0.0133, 0.407, 0.0367], ["O", 0.4064, 0.9987, 0.3101], ["Ti", 0.8005, 0.1775, 0.8364], ["O", 0.6449, 0.8031, 0.9607], ["O", 0.7883, 0.758, 0.1348], ["O", 0.1798, 0.855, 0.4102], ["Ti", 0.8683, 0.1529, 0.3484], ["O", 0.0397, 0.4159, 0.6864], ["O", 0.8664, 0.883, 0.548], ["Ti", 0.8543, 0.0395, 0.5896], ["O", 0.1101, 0.0848, 0.0076]]}, "structure_after_r2scan": {"lattice_angstrom": [[11.329, 0.201, 0.004], [0.201, 11.351, -0.092], [0.004, -0.092, 10.933]], "sites_fractional": [["O", 0.3852, 0.7085, 0.9446], ["O", 0.2098, 0.6627, 0.6235], ["Mg", 0.2957, 0.4611, 0.3239], ["O", 0.9533, 0.0297, 0.2805], ["O", 0.4472, 0.7712, 0.4637], ["O", 0.7108, 0.5756, 0.8344], ["O", 0.1172, 0.4356, 0.2631], ["O", 0.5892, 0.7309, 0.2369], ["O", 0.2806, 0.505, 0.79], ["Ti", 0.8857, 0.4585, 0.3874], ["O", 0.4502, 0.4764, 0.2258], ["Ti", 0.0472, 0.014, 0.1221], ["O", 0.7233, 0.4873, 0.3493], ["Ti", 0.4058, 0.5762, 0.8581], ["O", 0.9979, 0.7864, 0.2894], ["Ti", 0.7544, 0.6781, 0.9455], ["O", 0.7149, 0.558, 0.0579], ["Ti", 0.1285, 0.2652, 0.3058], ["Ti", 0.9491, 0.7649, 0.1328], ["O", 0.3052, 0.9607, 0.9676], ["O", 0.1284, 0.9285, 0.6455], ["O", 0.0596, 0.2008, 0.1723], ["Ti", 0.3414, 0.888, 0.4146], ["Ti", 0.8809, 0.3729, 0.6974], ["Ti", 0.1774, 0.7484, 0.2687], ["Mg", 0.2193, 0.3351, 0.7535], ["O", 0.5073, 0.4695, 0.9338], ["O", 0.6811, 0.6384, 0.5573], ["Ti", 0.3451, 0.5171, 0.6079], ["O", 0.927, 0.6574, 0.9708], ["Ti", 0.9742, 0.7351, 0.8339], ["Ti", 0.6603, 0.1608, 0.1224], ["Ti", 0.6272, 0.8457, 0.1304], ["Mg", 0.4552, 0.3579, 0.0708], ["Mg", 0.0028, 0.9087, 0.4198], ["O", 0.9853, 0.5597, 0.4652], ["O", 0.5263, 0.144, 0.6749], ["O", 0.3577, 0.8527, 0.7449], ["O", 0.7836, 0.0355, 0.7492], ["Mg", 0.682, 0.9084, 0.8119], ["O", 0.9559, 0.8992, 0.0499], ["O", 0.7744, 0.1084, 0.4657], ["Ti", 0.0344, 0.5111, 0.1489], ["Mg", 0.8126, 0.7385, 0.6242], ["O", 0.5238, 0.2137, 0.2124], ["O", 0.9104, 0.1721, 0.9508], ["O", 0.099, 0.6607, 0.1301], ["Mg", 0.7303, 0.6178, 0.2274], ["Mg", 0.4651, 0.9773, 0.6652], ["O", 0.3016, 0.1061, 0.1524], ["Ti", 0.3277, 0.947, 0.1462], ["O", 0.5945, 0.3316, 0.4445], ["O", 0.8849, 0.2187, 0.6841], ["Ti", 0.2082, 0.8097, 0.7103], ["O", 0.4125, 0.2334, 0.9566], ["O", 0.6413, 0.3442, 0.0793], ["O", 0.256, 0.6267, 0.3285], ["O", 0.8165, 0.4286, 0.5548], ["Ti", 0.0449, 0.2499, 0.0028], ["Ti", 0.6705, 0.4449, 0.9497], ["O", 0.6732, 0.1512, 0.9444], ["O", 0.7843, 0.3531, 0.842], ["O", 0.3308, 0.9908, 0.5443], ["O", 0.7756, 0.2075, 0.2262], ["O", 0.1701, 0.2823, 0.9165], ["O", 0.5998, 0.8438, 0.6562], ["Ti", 0.6416, 0.4619, 0.5307], ["Mg", 0.521, 0.1518, 0.8554], ["O", 0.8208, 0.7932, 0.8078], ["O", 0.1733, 0.1499, 0.4062], ["O", 0.4585, 0.6259, 0.71], ["O", 0.3353, 0.8006, 0.2418], ["O", 0.521, 0.9787, 0.8439], ["Ti", 0.3908, 0.1648, 0.2949], ["O", 0.9016, 0.5486, 0.2369], ["Mg", 0.4394, 0.6537, 0.2846], ["Mg", 0.2745, 0.1419, 0.9748], ["O", 0.2151, 0.4678, 0.5149], ["Ti", 0.0855, 0.5505, 0.5926], ["O", 0.418, 0.1963, 0.4532], ["Ti", 0.1723, 0.0735, 0.5659], ["O", 0.4688, 0.5371, 0.5004], ["O", 0.9993, 0.0688, 0.5207], ["O", 0.9536, 0.3046, 0.3753], ["O", 0.475, 0.8908, 0.084], ["Ti", 0.4237, 0.8687, 0.9121], ["O", 0.6042, 0.3882, 0.6631], ["O", 0.3737, 0.3587, 0.6441], ["Ti", 0.4994, 0.268, 0.5775], ["O", 0.1635, 0.9102, 0.1654], ["O", 0.6672, 0.0036, 0.1538], ["O", 0.9716, 0.6561, 0.6885], ["O", 0.1945, 0.1782, 0.6747], ["Ti", 0.5401, 0.7134, 0.591], ["O", 0.1204, 0.7884, 0.8481], ["O", 0.2865, 0.297, 0.2728], ["Mg", 0.5978, 0.3791, 0.271], ["O", 0.9934, 0.4048, 0.0344], ["O", 0.404, 0.9957, 0.3086], ["Ti", 0.8001, 0.1779, 0.8416], ["O", 0.6379, 0.7997, 0.9583], ["O", 0.7872, 0.76, 0.1355], ["O", 0.1804, 0.8582, 0.4097], ["Ti", 0.8738, 0.1547, 0.3475], ["O", 0.0374, 0.4216, 0.6911], ["O", 0.8682, 0.8831, 0.5457], ["Ti", 0.857, 0.0381, 0.5908], ["O", 0.108, 0.0809, 0.9928]]}, "run_times": ["r²SCAN and HSE06 on the channel's crystal in our DFT code (8 atoms): 118 s on 16 vCPUs (AMD EPYC).", "melt and quench of the insulator on the channel with PET-MAD, 10 runs (254 atoms): 602 to 1,450 s each on 16 vCPUs (AMD EPYC, Intel Xeon).", "r²SCAN relaxation of the stack in our DFT code, 10 runs (254 atoms): 423 to 854 s each on 16 vCPUs (AMD EPYC, Intel Xeon).", "melt, quench and vibrations of the glass with PET-MAD, on its energy's gradient, 6 runs (108 atoms): 3,245 to 3,509 s each on 4 vCPUs (AMD EPYC).", "r²SCAN relaxation of the glass in our DFT code, 6 runs (108 atoms): 197 to 455 s each on 16 vCPUs (AMD EPYC).", "levels of the glass in our DFT code, once with HSE06 and twice with dielectric-dependent PBE0, 6 runs (108 atoms): 265 to 633 s each on 16 vCPUs (AMD EPYC, Intel Xeon)."]}